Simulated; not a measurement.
{"formula": "SrMgF4", "space_group": "Cmc2_1", "property": "point defect", "of": {"defect": "Sr vacancy"}, "method": {"name": "r²SCAN supercell at one k-point, searched from several starting structures in PBEsol, corrected for its size, and set against HSE06's band edges", "program": "VASP 6.6.1, with our DFT code for the band edges and the permittivity, and pydefect 0.10.1 for the correction", "known_error": "This sort of defect wasn't checked systematically, but donors' levels deeper than 0.1 eV were 0.4 eV from measured ones on average, and anion vacancies' 0.6 eV; formation energies were 0.5 eV off for Schottky and Frenkel pairs, nearly all in halides, and a like calculation of neutral oxygen vacancies was 0.8 eV off."}, "notes": ["Charges from +2 to −2 were calculated, in a supercell of 72 atoms whose images lie 10.9 Å apart. There, at one mean-value k-point, away from Γ, VASP relaxed 36 defect structures with PBEsol, and then, with r²SCAN, the best at each charge that the defect held. A relaxation stops, often at its first step in the second functional, once it is predicted to gain under 4 meV more in the first or 8 meV in the second, and that gain is counted. One that runs out of steps may have up to 50 meV left. The size correction (after Kumagai and Oba) uses a static permittivity of 6.8 to 16.4 by axis.", "Only the nearest neighbours are listed, so longer bonds may be left out.", "The remaining notes are on the crystal's structure and ground state.", "The gap of a halide in r²SCAN is typically 25 to 35% too narrow, by our tests."], "caution": "Some of these results are doubtful; see the notes after them.", "values": {"stable_charges": null, "transition_levels": null, "formation_energy_with_fermi_level_at_valence_band_top_eV": null, "formation_energy_with_fermi_level_in_mid_gap_eV": null}, "structure": {"cell": {"a": 3.942, "b": 14.403, "c": 5.61}, "sites": [["Sr", "4a", 0, 0.1578, 0], ["Mg", "4a", 0, 0.4156, 0.0532], ["F", "4a", 0, 0.0844, 0.5743], ["F", "4a", 0, 0.2984, 0.2457], ["F", "4a", 0, 0.3384, 0.7684], ["F", "4a", 0, 0.4659, 0.3888]], "relaxed_in": "r²SCAN", "starting_structure": "a measured one from the Crystallography Open Database"}, "ground_state": {"method": "r²SCAN", "program": "our DFT code", "energy_above_hull_meV_per_atom": 18, "magnetic_order": "none"}, "notes_on_the_results": {"notes": ["The band edges are HSE06's, by our DFT code, 9.1 eV apart. Aligned by the mean electrostatic potential, HSE06's valence-band top lies 1.08 eV below r²SCAN's, and its conduction-band bottom 0.30 eV above r²SCAN's, whose gap is 7.75 eV with the supercell's settings. Unless it is said below, a deep level stays put while those edges move, so its depth changes by that edge's shift.", "The defect's levels aren't settled, since at a charge of 0 a run didn't finish or didn't settle.", "The study goes on without counting those runs of the defect, so none of the numbers below is settled. As the Fermi level rises through the gap, the defect's charge goes from 0 to −1, then −2. (0/−1) isn't settled: it comes out 0.17 eV above the valence-band top and 8.95 eV below the conduction-band bottom, but would move towards the trapped hole's level by as much as that one is too deep. The crossing (0/−2) doesn't depend on that, and lies 1.80 eV above the valence-band top. (−1/−2) lies 3.43 eV above the valence-band top and 5.69 eV below the conduction-band bottom: its hole traps itself on a pair of F that were 3.13 Å apart. That comes from the closed shell's own orbital, counted from the band edge, which avoids the self-interaction that spreads such a carrier. This level moves with that edge, so HSE06's shift is no part of its depth.", "At a charge of −2, its 9 nearest F (at first 2.45 to 2.91 Å away) move by up to 0.3 Å outwards. At a charge of 0, one F atom nearby moves 1.7 Å, and then has 2 F at 1.70 to 1.74 Å. At a charge of −1 the defect has the trapped hole. It is shared by two F, which close from 3.13 to 1.99 Å and hold 64% and 34% of its orbital.", "Formation energy, not settled: −1.38 eV with the Fermi level in mid-gap (4.14 eV at the valence-band top and −10.50 eV at the conduction-band bottom), under the conditions of growth that favour the defect most, with a chemical potential, counted from the element at 0 K, of −10.54 eV for Sr, in equilibrium with F₂ gas at 1000 K and 1 bar and solid SrF₂ from the Materials Project. Under the conditions that favour it least, it costs 9.33 eV more. Where the energy is below zero, the defect would form until it had moved the Fermi level. These energies put the crystal 18 meV per atom above its competing phases of other formulas, which is within the functional's error, so it is taken as level with them, which narrows the chemical potentials' range or fixes them.", "At a charge of −1 the defect can capture an electron from the conduction-band bottom, which frees 5.69 eV. Its luminescence isn't settled, since its levels aren't, so these numbers are only for information. The atoms then move, by 11.7 amu^½ Å in mass-weighted distance, and give 3.28 eV to phonons, so the emission peaks at 2.41 eV. Of that relaxation, 0.72 eV is the correction for the cell's size, mostly for the ions' polarisation beyond it. The motion and its forces are only those within the cell. By the forces that set off that motion, the phonons' mean energy is 49 meV, and so the Huang–Rhys factor is 68. That makes the band 0.94 eV wide at half its height in the cold, and 1.10 eV at 300 K. The two states' parabolas cross 0.44 eV up, which is the classical barrier to capture without light. Any error in HSE06's gap passes into these energies.", "At a charge of +2 and 0 at least one starting structure didn't settle, or rearranged the whole cell, and is left out. At a charge of 0 or above, the vacancy's holes can bond the anions around it in many ways. So further starting structures brought those anions together, or moved one towards the empty site. The most promising new structures, if any, were also relaxed in r²SCAN, and count where it finds them clearly lower. A still lower one isn't ruled out.", "Another form of this crystal is 2 meV per atom lower, so this one may be unstable to a distortion that this supercell can't hold."]}, "run_times": {"this_property": ["Our DFT code, r²SCAN single point (12 atoms, 60 k-points): 10 s on 4 vCPUs (AMD EPYC).", "Our DFT code, HSE06 single point with band energies (12 atoms, 36 k-points, bands at 3 k-points): 34 s on 16 vCPUs (AMD EPYC).", "Our DFT code, r²SCAN single point with band energies (12 atoms, 144 k-points, bands at 4 k-points): 12 s on 4 vCPUs (AMD EPYC).", "Our DFT code, r²SCAN DFPT Γ-point phonons, permittivity and Born charges with their ground state (12 atoms, 60 k-points, further k-points of its own for the field's response): 22 s on 16 vCPUs (AMD EPYC).", "pydefect, finite-size charge corrections, 32 runs: 2 to 4 s each on 4 vCPUs, summing to 76 s.", "Its runs, timed or not, include those on the perfect crystal, and any on an element, but not those behind its hull of competing phases."]}}